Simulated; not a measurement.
{"formula": "Y6Ir2O", "space_group": "P2_1/c", "property": "surface energy and work function", "of": {"face": "(0 0 1)", "terminations": ["O, with 2 Y at 0.57 Å beneath it as cut", "2 Y, with YIr at 1.72 Å beneath it as cut"]}, "method": {"name": "r²SCAN on a slab", "program": "dft", "known_error": "In our r²SCAN tests on four faces of Fe and Ni, work functions were 0.25 to 1.0 eV too low, and Fe's mean surface energy matched measurement; other magnets' are untested."}, "notes": ["The slab was started in the crystal's magnetic order, and no other was tried at the face.", "The surface stress is rough: in our test on one face of a metal, it went from 0.8 to 1.9 N/m with the mesh and the thickness.", "The slab's two sides differ, so its energy and stress are their means, and any pair of numbers is in the order of the terminations.", "The slab is bare and stoichiometric. A learned potential (PET-OMat) chose its cut and starting positions, from which r²SCAN relaxed it, with its middle held. A reconstruction may have been missed, and no other thickness was tried.", "The values leave out spin–orbit coupling."], "caution": "The crystal's structure or ground state is in some doubt; see the notes after the results.", "values": {"mean_surface_energy_J_per_m2": 1.0, "work_function_eV": [2.86, 2.86], "mean_tensile_surface_stress_averaged_over_directions_N_per_m": 0.1, "outer_atoms_move_out_from_slab_middle_A": [{"O": -0.33}, {"Y": -0.16}]}, "structure": {"cell": {"a": 6.406, "b": 7.088, "c": 11.202, "beta": 123.46}, "sites": [["Y", "4e", 0.1252, 0.0385, 0.2447], ["Y", "4e", 0.2386, 0.6832, 0.0627], ["Y", "4e", 0.372, 0.172, 0.0596], ["Ir", "4e", 0.2936, 0.104, 0.7548], ["O", "2a", 0, 0, 0]], "relaxed_in": "r²SCAN", "starting_structure": "a calculated one from the Alexandria database", "slab": {"atoms": 36, "thickness_A": 18.7, "surface_cell": {"a": 6.41, "b": 7.09, "gamma": 90.0}}}, "ground_state": {"method": "r²SCAN", "program": "dft", "energy_above_hull_meV_per_atom": 28, "magnetic_order": "ferromagnetic", "kind_of_order_is_decided_in_this_method": false}, "notes_on_the_results": {"notes": ["The cut breaks 30.8 Y–Y (3.47 to 3.65 Å), 8.8 Y–Ir (3.20 to 3.35 Å) and 6.6 Y–O (2.41 to 2.59 Å) bonds per nm², for the two new faces together.", "Another cut of this face gives 0.99 J/m².", "The remaining notes are on the crystal's structure and ground state.", "The magnetic order is undecided, since a rougher run with opposed spins, which are slight within the atomic spheres, ended near or below parallel spins and wasn't followed up. DFT often gives a metal weak moments that the real one lacks, so this one's may not be real."]}, "run_times": {"this_property": ["The learned potential PET-OMat, first guess at the structure, which DFT may not use (18 atoms): 16 s on 4 vCPUs (AMD EPYC).", "The learned potential PET-OMat, screening and relaxations of candidate slabs, 3 runs (at most 96 atoms): from 84 s (1 face) to 4.7 min (14 faces) on 16 vCPUs (AMD EPYC), summing to 8.3 min.", "r²SCAN relaxation in a fixed cell, 4 runs (spin-polarised, cell with vacuum): from 6.0 min (36 atoms, 24 k-points, 7 steps) to 21 min (72 atoms, 18 k-points, 6 steps) on 16 vCPUs, summing to 51 min.", "r²SCAN single point, 5 runs (spin-polarised): from 3.8 min (18 atoms, 528 k-points) to 29 min (72 atoms, 40 k-points, cell with vacuum) on 16 vCPUs (AMD EPYC), summing to 62 min.", "r²SCAN single point, 3 runs (spin-polarised): from 4.9 min (18 atoms, 504 k-points) to 7.2 min (36 atoms, 280 k-points) on 16 vCPUs (AMD EPYC), summing to 17 min.", "Together these used 37 vCPU-hours.", "These runs were for 4 cuts of its faces together."]}}